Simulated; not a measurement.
{"formula": "SrMgNiH4", "space_group": "P2_13", "property": "second-order optical susceptibility", "method": {"name": "r²SCAN perturbation theory to third order, for the electrons at low frequency with the ions held", "program": "The DFT code, with our own scripts for the figures over directions", "known_error": "In our tests on 17 crystals with gaps over 1.5 eV in r²SCAN, a main entry was typically 15% from the one measured with infrared light and at worst 3 times it, in NaNO₂, and small entries were far rougher."}, "notes": ["The response has local fields but no excitons, and keeps r²SCAN's own gap, which is about 2.1 eV on its k-mesh, though a mesh can miss the band edges.", "d is half of χ⁽²⁾, in Voigt's notation with x, y and z along a, b and c. Symmetry, and Kleinman's at low frequency, gives the entries that aren't listed, and all change sign in the inverted crystal.", "A powder's d is Kurtz and Perry's root mean square over orientations, which ignores phase matching. The largest d is a size, without its sign.", "Miller's ratio is the powder's d over the cube of the mean linear susceptibility.", "A direction in square brackets is a lattice vector's.", "The remaining notes are on the crystal's structure and ground state.", "The gap in r²SCAN is typically 20 to 30% too narrow, by our tests."], "structure": {"cell": {"a": 6.873}, "sites": [["Sr", "4a", 0.337, 0.337, 0.337], ["Mg", "4a", 0.652, 0.652, 0.652], ["Ni", "4a", 0.0612, 0.0612, 0.0612], ["H", "4a", 0.9279, 0.9279, 0.9279], ["H", "12b", 0.0398, 0.5816, 0.2337]], "relaxed_in": "r²SCAN", "starting_structure": "a measured one, of the deuterated compound, from the Crystallography Open Database"}, "values": {"powder_d_pm_per_V": 14.0, "largest_d_with_pump_and_harmonic_polarised_alike_pm_per_V": 19.2, "light_polarised_for_that_d": "along [111]", "d_pm_per_V": {"d14": 16.6}, "refractive_index": 2.52, "miller_ratio_pm_per_V": 0.092}, "ground_state": {"method": "r²SCAN", "program": "dft", "energy_above_hull_meV_per_atom": 0, "magnetic_order": "none"}, "run_times": {"this_property": ["r²SCAN DFPT Raman tensors and χ⁽²⁾ with their ground state (28 atoms, 4×4×4 k-mesh, further k-points of its own for the field's response): 90 s on 16 vCPUs (AMD EPYC)."]}}